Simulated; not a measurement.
{"material": "amorphous SiO₂/largely crystalline HfO₂ with an oxide layer of 75% Te and 25% Dy", "family": "dipole layers between amorphous silica and largely crystalline hafnia", "design": {"dopant": "Te", "codopant": "Dy", "share": 25}, "added_cations_1e14_per_cm2": {"Dy": 1.81, "Te": 5.44}, "method": "Learned potentials made this structure. NEP89 quenched the two films, and PET-MAD relaxed them, and then, with every mass set to 25 u, melted the middle of the stack at 5000 K, held it at 3200 K for 4.5 ps, cooled it to 1400 K in 9 ps and then to 100 K, and relaxed it. r²SCAN in our DFT code at 500 eV (PAW, Γ point, dipole correction) then relaxed it for up to 12 steps, towards 0.12 eV/Å. Atoms tagged 0 stayed where the potentials put them, and those tagged 2 moved as one body. The undoped stacks' and crystalline oxides' values were calculated beforehand in our DFT code, with the same PAW files. A threshold shift is the vacuum step of a blank, which is the same stack with a layer of HfO₂, less this stack's. The learned potential is poor for open 4f shells, so it melted Y in place of Dy, and only the DFT relaxation tells the two apart. There Dy is trivalent, with its 4f electrons held in the core, so their levels are left out of the gap.", "check_against_measurements": "This method missed its check: for six elements, differences between mean shifts were 0.32 V off, where 0.25 was allowed and predicting no change gives 0.44. That supports a large change's direction, and not its size. The other quantities are unchecked. Measured with Dy alone, in other stacks: about −0.25 V from a 1 nm cap, of which an unknown share reached the interface (Van Elshocht et al., Journal of Vacuum Science and Technology B 27, 209, 2009). No measured shift was compared for Te.", "limits": "There is no silicon channel, gate metal or fixed charge, and the layer was put at the interface by hand. The potentials have no explicit long-range electrostatics. PET-MAD's energies favour large dipoles more than r²SCAN's do, so it probably exaggerates differences between layers. The slab's free faces can set its gap. The melt's height is fixed by an assumed volume for each oxide, which the added thickness mostly repeats.", "note": "This is one small glass. Its step scatters from glass to glass by 0.6 to 1.2 V, depending on the layer, so only the mean of many is a prediction. A state's shares are as our DFT code divides it among the atoms, and another division would give other shares.", "caution": "Some of these results are doubtful; see the notes after them.", "zero_of_the_shifts": "The blank only adds HfO₂ to HfO₂, which should shift nothing, yet its vacuum step lies 0.26 ± 0.05 V from that of the stack with no layer, for an unknown cause. So the zero of these shifts is unsure by about that much, and those from the blank were mostly more negative than the measured ones.", "threshold_shift_of_all_cells_V": {"mean": -0.775, "standard_error": 0.076, "cells": 127, "mean_from_the_stack_with_no_layer": -0.503}, "r2SCAN": {"vacuum_step_hafnia_less_silica_eV": -1.932, "slab_gap_eV": 2.994, "highest_filled_state_shares": {"Si": 0.01, "O": 0.88, "Hf": 0.01, "Te": 0.1, "Dy": 0.0}, "lowest_empty_state_shares": {"Si": 0.0, "O": 0.45, "Hf": 0.08, "Te": 0.47, "Dy": 0.0}, "threshold_shift_V": 0.684, "largest_force_left_eV_per_angstrom": 0.08, "dopants": {"Dy": {"effective_coordination_number": 4.94, "oxygen_bond_angstrom": 2.24, "share_of_its_oxygens_on_Si": 0.2, "share_of_its_oxygens_on_Hf": 0.7}, "Te": {"effective_coordination_number": 3.24, "oxygen_bond_angstrom": 1.92, "share_of_its_oxygens_on_Si": 0.11, "share_of_its_oxygens_on_Hf": 0.74}}, "Si_O_Si_bridges": 46, "oxygens_on_one_Si": 4, "O_O_bonds": 0}, "structure_from_the_learned_potentials": {"cell_angstrom": [10.5, 10.5, 30.0], "elements": "Si O O O O O O Si O Si O O Si O Si Si O O O O O O O Si O Si Si Si O Si O O Si O Si O O O Si Si O O O O O O Si Si O O O O O O Si Si O O O O O Si Si O O O O Si O Si O Si Hf O O Hf O O Hf Hf Hf O O Hf O O Hf O O O O O O Hf Hf O O Hf O O O O O O O O Hf O O Hf O O Hf Hf O O Hf O O O O O O Hf O Hf O O O Hf O O O Hf Hf Hf Hf O O O O O Hf Hf O O O Te Te O Te O O O Te O O Dy Te O O Dy O O O O Te", "tags": "11101010101011101001100101010110001111101001011000011100110100110100000121111222111222112121221211121112111222122122121122212111121221212121222211111111111111111111111", "positions_angstrom": [[7.031, 3.549, 13.432], [2.323, 10.177, 11.445], [5.905, 4.412, 14.216], [4.388, 4.452, 6.161], [2.5, 7.453, 11.794], [7.135, 4.186, 6.094], [2.026, 2.341, 11.86], [8.097, 5.47, 6.469], [6.362, 2.806, 12.167], [2.338, 1.19, 5.905], [6.255, 1.503, 9.875], [5.652, 2.505, 7.538], [5.546, 7.351, 9.705], [6.932, 6.531, 9.975], [9.023, 4.776, 11.561], [0.326, 8.301, 8.53], [8.028, 8.445, 11.768], [5.387, 7.601, 8.139], [7.51, 8.94, 7.072], [6.741, 0.146, 12.022], [10.324, 8.67, 15.599], [2.685, 3.723, 7.873], [7.8, 0.941, 7.662], [1.29, 3.54, 11.005], [9.202, 10.196, 5.516], [5.964, 1.418, 11.467], [0.176, 9.542, 5.848], [4.368, 4.966, 14.09], [9.549, 5.746, 5.768], [2.961, 1.162, 11.221], [9.48, 6.314, 11.382], [5.148, 8.707, 5.877], [6.307, 1.23, 8.31], [0.181, 9.492, 7.462], [1.682, 8.717, 11.144], [4.826, 7.389, 20.218], [9.516, 8.2, 9.499], [4.26, 6.489, 10.17], [7.362, 5.179, 9.199], [5.132, 10.328, 6.133], [3.014, 0.224, 17.246], [1.743, 5.409, 5.933], [5.978, 4.854, 8.375], [10.415, 3.971, 11.696], [0.517, 6.892, 7.74], [3.246, 1.585, 9.665], [3.249, 6.054, 11.343], [0.481, 6.482, 6.166], [0.49, 7.967, 5.38], [2.345, 2.781, 5.448], [3.814, 0.568, 5.588], [5.751, 8.773, 10.431], [1.593, 8.54, 9.525], [8.177, 4.583, 12.922], [2.765, 4.144, 6.303], [6.256, 7.944, 6.808], [8.085, 4.268, 10.324], [4.098, 5.435, 12.56], [8.501, 5.274, 8.045], [4.414, 1.166, 11.884], [6.557, 0.323, 5.47], [7.849, 10.387, 6.401], [6.526, 9.058, 11.85], [0.184, 8.616, 11.786], [1.267, 0.123, 5.276], [1.029, 2.87, 9.542], [5.297, 0.058, 7.759], [2.272, 2.344, 8.618], [1.971, 1.234, 7.489], [5.749, 4.013, 6.984], [7.004, 6.656, 6.189], [9.367, 7.901, 11.102], [10.091, 2.185, 24.289], [2.382, 5.67, 19.229], [2.033, 3.929, 21.031], [5.993, 5.637, 20.508], [10.023, 3.98, 20.821], [3.693, 3.934, 24.716], [2.25, 7.433, 23.194], [4.841, 5.682, 24.282], [8.702, 7.502, 19.272], [6.864, 0.461, 21.169], [2.0, 7.456, 21.121], [10.089, 5.685, 24.298], [6.091, 5.683, 22.697], [6.133, 0.432, 24.663], [0.699, 2.141, 20.611], [2.093, 2.156, 19.193], [8.941, 7.436, 24.724], [7.295, 5.956, 18.972], [8.944, 0.441, 24.724], [4.098, 6.202, 15.064], [8.942, 3.933, 24.719], [4.839, 9.18, 24.288], [6.204, 9.137, 20.563], [0.84, 9.178, 22.712], [8.097, 0.051, 16.941], [6.192, 2.253, 20.492], [3.08, 3.721, 17.258], [0.884, 3.936, 24.662], [4.771, 5.338, 18.695], [9.995, 5.664, 18.96], [7.36, 3.95, 20.913], [3.368, 9.181, 22.9], [4.853, 3.938, 20.757], [5.005, 9.961, 19.199], [9.159, 0.439, 18.596], [8.62, 2.186, 22.9], [0.884, 0.435, 24.662], [7.506, 7.435, 23.191], [2.137, 9.192, 19.061], [3.692, 7.433, 24.715], [10.091, 9.184, 24.299], [0.865, 5.793, 20.611], [8.619, 9.187, 22.913], [3.365, 5.683, 22.899], [3.227, 0.44, 19.211], [0.847, 2.184, 22.707], [9.212, 1.518, 12.018], [7.732, 9.293, 19.317], [0.839, 5.688, 22.71], [3.371, 2.182, 22.906], [6.133, 3.94, 24.663], [7.972, 9.092, 15.598], [3.693, 0.431, 24.719], [0.765, 9.101, 20.574], [8.532, 10.161, 14.064], [9.97, 2.421, 18.906], [7.382, 1.771, 18.913], [7.507, 0.436, 23.196], [7.282, 7.374, 21.043], [8.618, 5.686, 22.909], [6.132, 7.429, 24.658], [3.362, 3.783, 19.33], [7.504, 3.936, 23.19], [1.3, 9.496, 17.178], [4.839, 2.183, 24.295], [2.131, 0.39, 21.057], [6.093, 2.189, 22.712], [4.663, 2.013, 19.149], [0.883, 7.435, 24.672], [6.094, 9.179, 22.705], [2.255, 3.933, 23.19], [2.256, 0.432, 23.192], [4.98, 2.1, 16.051], [10.03, 7.444, 20.795], [5.588, 8.459, 12.974], [6.829, 6.288, 16.706], [3.17, 2.47, 15.872], [2.215, 4.888, 10.87], [8.908, 4.021, 19.24], [10.108, 0.388, 20.509], [10.178, 8.942, 18.674], [7.758, 2.462, 14.421], [9.322, 1.37, 13.801], [6.062, 9.722, 15.739], [0.194, 0.552, 17.301], [4.734, 8.278, 14.843], [1.188, 7.406, 15.151], [5.413, 7.459, 17.267], [2.437, 8.851, 15.166], [5.975, 0.681, 17.348], [3.334, 3.74, 14.416], [1.526, 7.232, 16.985], [8.274, 7.486, 17.168], [6.94, 7.286, 15.066], [3.778, 6.99, 18.577]]}, "structure_after_r2SCAN": {"cell_angstrom": [10.5, 10.5, 30.0], "elements": "Si O O O O O O Si O Si O O Si O Si Si O O O O O O O Si O Si Si Si O Si O O Si O Si O O O Si Si O O O O O O Si Si O O O O O O Si Si O O O O O Si Si O O O O Si O Si O Si Hf O O Hf O O Hf Hf Hf O O Hf O O Hf O O O O O O Hf Hf O O Hf O O O O O O O O Hf O O Hf O O Hf Hf O O Hf O O O O O O Hf O Hf O O O Hf O O O Hf Hf Hf Hf O O O O O Hf Hf O O O Te Te O Te O O O Te O O Dy Te O O Dy O O O O Te", "tags": "11101010101011101001100101010110001111101001011000011100110100110100000121111222111222112121221211121112111222122122121122212111121221212121222211111111111111111111111", "positions_angstrom": [[7.142, 3.532, 13.412], [2.36, 10.178, 11.432], [6.043, 4.4, 14.221], [4.388, 4.452, 6.161], [2.528, 7.465, 11.797], [7.135, 4.186, 6.094], [2.057, 2.334, 11.873], [8.097, 5.47, 6.469], [6.446, 2.784, 12.168], [2.338, 1.19, 5.905], [6.284, 1.465, 9.885], [5.652, 2.505, 7.538], [5.566, 7.349, 9.719], [6.97, 6.552, 9.95], [9.071, 4.791, 11.525], [0.326, 8.301, 8.53], [8.07, 8.437, 11.79], [5.387, 7.601, 8.139], [7.51, 8.94, 7.072], [6.757, 0.126, 12.083], [10.672, 8.685, 15.767], [2.685, 3.723, 7.873], [7.8, 0.941, 7.662], [1.336, 3.542, 11.02], [9.202, 10.196, 5.516], [6.009, 1.397, 11.48], [0.176, 9.542, 5.848], [4.53, 5.011, 14.232], [9.549, 5.746, 5.768], [2.996, 1.163, 11.214], [9.535, 6.32, 11.332], [5.148, 8.707, 5.877], [6.307, 1.23, 8.31], [0.181, 9.492, 7.462], [1.71, 8.719, 11.13], [5.301, 7.33, 20.468], [9.517, 8.223, 9.493], [4.346, 6.439, 10.276], [7.368, 5.182, 9.195], [5.132, 10.328, 6.133], [3.506, 0.123, 17.512], [1.743, 5.409, 5.933], [5.978, 4.854, 8.375], [10.447, 3.963, 11.694], [0.517, 6.892, 7.74], [3.261, 1.596, 9.66], [3.296, 6.054, 11.438], [0.481, 6.482, 6.166], [0.49, 7.967, 5.38], [2.345, 2.781, 5.448], [3.814, 0.568, 5.588], [5.741, 8.739, 10.522], [1.605, 8.532, 9.516], [8.251, 4.601, 12.903], [2.765, 4.144, 6.303], [6.256, 7.944, 6.808], [8.098, 4.274, 10.321], [4.045, 5.476, 12.75], [8.501, 5.274, 8.045], [4.448, 1.192, 11.881], [6.557, 0.323, 5.47], [7.849, 10.387, 6.401], [6.566, 9.031, 11.914], [0.215, 8.628, 11.772], [1.267, 0.123, 5.276], [1.051, 2.885, 9.558], [5.297, 0.058, 7.759], [2.272, 2.344, 8.618], [1.971, 1.234, 7.489], [5.749, 4.013, 6.984], [7.004, 6.656, 6.189], [9.4, 7.915, 11.092], [10.605, 2.112, 24.555], [2.859, 5.606, 19.502], [2.531, 3.85, 21.303], [6.501, 5.588, 20.752], [10.513, 3.908, 21.085], [4.207, 3.861, 24.982], [2.765, 7.36, 23.46], [5.356, 5.609, 24.548], [9.192, 7.424, 19.491], [7.376, 0.393, 21.432], [2.491, 7.384, 21.385], [10.604, 5.611, 24.564], [6.605, 5.61, 22.963], [6.647, 0.359, 24.929], [1.184, 2.064, 20.876], [2.566, 2.085, 19.451], [9.456, 7.362, 24.99], [7.76, 5.909, 19.194], [9.459, 0.368, 24.99], [4.418, 6.243, 15.239], [9.457, 3.86, 24.985], [5.354, 9.107, 24.554], [6.703, 9.081, 20.82], [1.355, 9.105, 22.978], [8.509, 0.021, 17.191], [6.679, 2.177, 20.747], [3.541, 3.715, 17.554], [1.398, 3.863, 24.928], [5.249, 5.28, 18.97], [10.462, 5.591, 19.24], [7.887, 3.876, 21.134], [3.883, 9.108, 23.166], [5.368, 3.883, 21.027], [5.49, 9.918, 19.486], [9.609, 0.354, 18.838], [9.134, 2.113, 23.166], [1.399, 0.361, 24.928], [8.02, 7.362, 23.456], [2.586, 9.134, 19.32], [4.207, 7.359, 24.98], [10.606, 9.111, 24.565], [1.347, 5.725, 20.879], [9.134, 9.114, 23.179], [3.879, 5.61, 23.165], [3.696, 0.36, 19.473], [1.362, 2.11, 22.972], [9.293, 1.409, 11.992], [8.21, 9.214, 19.568], [1.353, 5.614, 22.976], [3.886, 2.108, 23.171], [6.648, 3.866, 24.928], [8.376, 9.121, 15.799], [4.208, 0.358, 24.984], [1.237, 9.03, 20.841], [8.774, 10.201, 14.22], [10.419, 2.328, 19.202], [7.831, 1.702, 19.17], [8.022, 0.363, 23.462], [7.774, 7.3, 21.3], [9.132, 5.613, 23.175], [6.647, 7.356, 24.924], [3.853, 3.714, 19.617], [8.018, 3.863, 23.456], [1.756, 9.443, 17.425], [5.354, 2.11, 24.561], [2.629, 0.319, 21.328], [6.608, 2.116, 22.978], [5.126, 1.951, 19.428], [1.398, 7.362, 24.938], [6.608, 9.106, 22.971], [2.769, 3.859, 23.456], [2.771, 0.359, 23.457], [5.357, 2.105, 16.284], [10.511, 7.381, 21.044], [5.725, 8.428, 13.118], [7.259, 6.293, 16.894], [3.554, 2.497, 16.153], [2.284, 4.876, 10.941], [9.388, 3.941, 19.504], [10.594, 0.304, 20.768], [10.639, 8.879, 18.917], [7.914, 2.446, 14.368], [9.489, 1.399, 13.758], [6.452, 9.717, 15.988], [0.646, 0.489, 17.551], [5.082, 8.311, 15.074], [1.533, 7.426, 15.34], [5.84, 7.401, 17.512], [2.792, 8.852, 15.398], [6.371, 0.672, 17.583], [3.548, 3.784, 14.721], [1.841, 7.209, 17.16], [8.698, 7.461, 17.381], [7.314, 7.314, 15.282], [4.259, 6.919, 18.847]]}, "notes_on_the_results": {"known_limit": "Where our DFT code holds a lanthanide's 4f shell in the core, it uses pslibrary's PAW files with an added f projector. That projector was set by agreement with VASP, so a repeat in VASP isn't wholly independent. "}, "run_times": ["melt and quench of 2 cells with the learned potential PET-MAD, 64 runs (167 atoms): 2,079 to 9,464 s each on 4 vCPUs (AMD EPYC, Intel Xeon).", "r²SCAN relaxation in our DFT code, 127 runs (167 atoms): 166 to 764 s each on 16 vCPUs (AMD EPYC, Intel Xeon).", "HSE06 single point in our DFT code, 4 runs (167 atoms): 463 to 773 s each on 16 vCPUs (AMD EPYC)."]}